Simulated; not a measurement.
{"formula": "ScCu3Zn9", "space_group": "C2/m", "property": "optical response and colour of a metal", "method": {"name": "r²SCAN", "program": "dft", "known_error": "In our tests on 21 metals, its reflectance near 633 nm missed the measured one by 4 percentage points in the median, but by 19 to 28 in copper, TiN and AuAl₂, and in an earlier test by 38 in VN."}, "notes": ["The spectrum is that of independent particles, without local fields or spin–orbit coupling. The free electrons' damping isn't calculated, but taken as 0.1 eV. The transitions between bands are smeared by 0.1 eV, and their lifetimes, which would smooth peaks and dips, are left out.", "A reflectance is a flat surface's at normal incidence, and the colour is that of its mirror reflection in daylight. They and ε are means over polarisations. The film is free-standing and has that mean ε, and the sunlight is AM1.5G. The sphere is far smaller than the wavelength, and a value for a range is a mean over photon energy. The dip is the lowest clear local minimum from 390 to 750 nm, and its place is only rough.", "r²SCAN puts the filled d bands of Cu too high, so any transitions from them begin too low, in a true metal by some tenths of an eV.", "The lowest plasmon is taken as the first energy at which ε₁ rises through zero with an ε₂ under 2, or under 5 if that zero is sharp. The strongest peak of energy loss can lie far higher. Over 8 eV ε₁ often grazes zero, so the plasmon can be many eV wide, and another zero could have counted. Its energy hasn't been tested against measurement."], "values": {"unscreened_plasma_energy_of_free_electrons_eV": 5.2, "least_unscreened_plasma_energy_over_polarisations_eV": 5.05, "polarisation_of_plasmon_and_onset": "none, as they are those of the mean ε", "lowest_plasmon_eV": 12.79, "interband_onset_eV": null, "reflectance_percent": {"450 nm": 54, "550 nm": 55, "633 nm": 65, "650 nm": 67}, "permittivity_at_633_nm": {"ε1": -10, "ε2": 15}, "dip_in_reflectance": {"wavelength_nm": 470, "reflectance_percent": 53}, "interband_ε2": {"0.5 eV": 125, "0.75 eV": 71, "1 eV": 38, "1.25 eV": 28, "1.5 eV": 25, "2 eV": 15, "3 eV": 18, "5 eV": 5.3}, "plasmonic_quality_−ε1/ε2_at_633_nm": 0.67, "colour_CIELAB": {"L*": 80, "a*": 6, "b*": 3, "C*": 6}, "sunlight_absorbed_by_an_opaque_piece_percent": 31, "daylight_through_a_10_nm_film_percent": 28, "width_of_hyperbolic_range_eV": 0.0, "absorption_of_a_small_sphere_in_water_um2_per_um3": {"400 to 700 nm": 15, "700 to 1350 nm": 3.7}, "mean_interband_ε2_from_800_to_2500_nm": 51}, "structure": {"cell": {"a": 4.889, "b": 12.213, "c": 6.567, "beta": 111.92}, "sites": [["Sc", "2a", 0, 0, 0], ["Cu", "2c", 0, 0, 0.5], ["Cu", "4e", 0.25, 0.25, 0], ["Zn", "2d", 0, 0.5, 0.5], ["Zn", "8j", 0.1093, 0.3919, 0.2123], ["Zn", "8j", 0.1659, 0.1752, 0.3434]], "relaxed_in": "r²SCAN", "starting_structure": "a calculated one from the Alexandria database"}, "ground_state": {"method": "r²SCAN", "program": "dft", "energy_above_hull_meV_per_atom": 0, "magnetic_order": "none"}, "notes_on_the_results": {"notes": ["The free electrons' plasma energy is 5.20 eV (5.4 at 11° from a, 5.1 at 11° from c and 5.0 along b). With the transitions between bands, the lowest plasmon lies at 12.79 eV, where the mean ε₁ rises through zero and ε₂, with the free electrons' part, is 0.87.", "Up to 8 eV, the mean ε₂ of the transitions between bands has a local peak of 18 at 3.0 eV. It is already over 1 at 0.3 eV, the lowest energy that is looked at, so no onset is given. A clear window, in which it stays under 1 just above the plasmon, is looked for only where the plasmon lies under 5 eV.", "At 633 nm, by axis, ε is −17 + 15i along a, −7.4 + 15i perpendicular to the ab plane and −7.3 + 16i along b. Depending on the polarisation, the reflectance runs from 61 to 74%, a contrast of 14 points by the unrounded values.", "The absorption of a small sphere of it in water has no strong, clear peak between 0.5 and 5 eV, but rises to 75 μm² per μm³ by 5 eV. The sphere's plasmon needs ε₁ near −3.5 and a small ε₂.", "From 2.28 eV to 2.73 eV, ε₁ is negative for one polarisation and positive for another. But to count as hyperbolic it has to be larger in size than ε₂ in both, and no such range is 0.05 eV wide. Within that stretch it comes nearest at 2.36 eV, where ε is −6.8 + 11i at 5° from a and 0.86 + 17i nearly perpendicular to the ab plane."]}, "run_times": {"this_property": ["r²SCAN single point with independent-particle optics (13 atoms, 375 k-points, 154 bands, k·p interpolation between the k-points): 70 s on 16 vCPUs (AMD EPYC)."]}}